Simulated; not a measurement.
{"formula": "ZnSb2F12", "space_group": "P-1", "property": "spin–orbit splittings at the band edges", "method": {"name": "r²SCAN with spin–orbit coupling", "program": "dft", "known_error": "In our tests on 11 semiconductors with no atom heavier than tellurium, r²SCAN's split-off energies were typically 5% under the measured ones (in Carrier and Wei, arXiv:cond-mat/0403409), while its gaps are usually too narrow, and its spin splittings have had only one test against measurement (Sakano et al., arXiv:1205.3005)."}, "notes": ["The bands, and so the gap, were made self-consistent with spin–orbit coupling, with no atom moved.", "The crystal has an inversion, which with time reversal keeps every level twofold, so no band's spins are split.", "Coordinates of k are in the reciprocal axes of the conventional cell.", "The remaining notes are on the crystal's structure and ground state.", "The gap of a halide in r²SCAN+rVV10 is typically 25 to 35% too narrow, by our tests."], "structure": {"cell": {"a": 4.925, "b": 5.368, "c": 8.499, "alpha": 74.48, "beta": 89.79, "gamma": 62.98}, "sites": [["Zn", "1a", 0, 0, 0], ["Sb", "2i", 0.2621, 0.5117, 0.7331], ["F", "2i", -0.0002, 0.7324, 0.8714], ["F", "2i", 0.036, 0.2588, 0.4489], ["F", "2i", 0.068, 0.2632, 0.8011], ["F", "2i", 0.4539, 0.7454, 0.7134], ["F", "2i", 0.4595, 0.7435, 0.061], ["F", "2i", 0.4606, 0.7447, 0.3698]], "relaxed_in": "r²SCAN+rVV10", "starting_structure": "a guess, made by putting other elements into another crystal's structure, and relaxing or resizing it with learned potentials"}, "values": {"r²SCAN_gap_without_the_coupling_eV": 5.06, "r²SCAN_gap_with_the_coupling_eV": 5.06, "valence_top_at": "zone-boundary point k = (0, 0, 0.5)", "conduction_bottom_at": "Γ", "valence_spin_splitting_meV": 0, "valence_spin_splitting_coefficient_α_eV_Å": 0, "conduction_spin_splitting_meV": 0, "conduction_spin_splitting_coefficient_α_eV_Å": 0}, "ground_state": {"method": "r²SCAN+rVV10", "program": "dft", "energy_above_hull_meV_per_atom": 0, "magnetic_order": "none"}, "notes_on_the_results": {"notes": ["Without the coupling, neither edge is a threefold level that lies clear of the other bands, so no split-off energy is given."]}, "run_times": {"this_property": ["r²SCAN single point (15 atoms, 60 k-points): 10 s on 4 vCPUs (AMD EPYC).", "r²SCAN single point (15 atoms, 224 k-points): 10 s on 16 vCPUs (AMD EPYC).", "r²SCAN single point with band energies, 2 runs (15 atoms, 60 k-points): 9 s (bands at 44 k-points) and 13 s (bands at 192 k-points) on 16 vCPUs (AMD EPYC).", "r²SCAN+SOC single point with band energies (15 atoms, 60 k-points, with a search for the band edges over many further k-points): 15 s on 16 vCPUs (AMD EPYC).", "Together these used 13 vCPU-minutes."]}}